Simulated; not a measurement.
{"subject": "a clean grain boundary", "material": "Mo (bcc)", "boundary": "Σ21 (4-21)[11-2] symmetric tilt boundary", "method": "Plane-wave PAW DFT in our DFT code, at 0 K, without vibrations or spin–orbit coupling. The cell is a periodic bicrystal of 70 atoms, with two equivalent boundaries about 12 Å apart. r²SCAN relaxed its atoms (to 0.01 eV/Å, from a shaken start in place of the program's test for saddles) and its third vector, with the other two held at r²SCAN's bulk lattice. The boundary's energy is the bicrystal's excess over the perfect crystal, on the same k-points in the plane. The work of separation is the energy to part one boundary into two faces in the same repeat, so it has no plastic work and no larger reconstruction. The faces are as the cut leaves them, and may keep part of the boundary. r²SCAN relaxed the faces on a coarser mesh, and their energy is on the bicrystal's. The values in PBEsol and RPBE are single points on r²SCAN's structures, scaled evenly to each method's own bulk volume. The bicrystal's mesh has 72 k-points, a Gaussian smearing of 0.15 eV is extrapolated to none, and the smooth cutoff's middle is 450 eV in r²SCAN, 450 eV in PBEsol and 450 eV in RPBE. The search for lower electronic states was on for these energies.", "search": "Potentials only proposed the structures. 836 trials, many with annealing, varied the grains' slide and the boundary's number of atoms, in repeats of up to 2 coincidence cells. Most ran on the learned potential NEP89, and the learned potential PET-MAD ranked the best. The first two searches, which were independent, ended on the same energy. r²SCAN relaxed 5 candidates, and this is the lowest that ended soundly, or the simplest within 0.003 J/m² plus 0.7% of it. The cut is the weakest that the potential found among 62 flat and wavy ones.", "lab_check": "This sort missed its lab check, of clean boundaries in metals. The median of three of our higher-energy boundaries stood for a polycrystal. The energies were measured hot, and ours are at 0 K. Works of separation are unchecked.", "our_tests": "These are of samples from all our crystals. Of 62 boundaries searched again, about three times as long and from other seeds, 4 fell by 3 to 5% in energy and no other by over 1%. In 30, grains 1.7 times as thick changed the energy by 1.3% on average (at most 6.5%), and the excess volume by 0.03 Å (10% of its mean). Relaxing 13 again, with no symmetry and the program's own tolerances and test for saddles, left 12 within 0.5%, while one grain of the other transformed. On six, VASP's r²SCAN was within 3% of our DFT code's in the work of separation, and in the energy within 4%, or 0.003 J/m² for a twin of 0.02.", "geometry": {"relation": "The upper grain is the lower one turned by 180° about the boundary's normal.", "disorientation_deg": 44.4, "lower_grain's_directions": {"x": "[11-2]", "y": "[132]"}, "r²SCAN_lattice_constants_A": [3.151, 3.151, 3.151], "in_series": ["symmetric tilt about [11-2], at 44.4° (the tilt angle, which is 0° on (1-10))"]}, "boundary_energy_J_m2": {"r²SCAN": 2.183, "PBEsol": 2.127, "RPBE": 1.949}, "work_of_separation_J_m2": {"r²SCAN": 4.47, "PBEsol": 4.76, "RPBE": 3.84}, "agreement": "The methods agree on the sign of the boundary's energy, and span 11% of r²SCAN's value. The methods agree on the sign of the work of separation, and span 21% of r²SCAN's value.", "r²SCAN_form": {"about": "A bond joins atoms within 3.8 Å. An atom is disturbed if its nearest shells, of twelve or more atoms, lie, as a root mean square, over a tenth of the shortest bond from their places in either grain. A hole's radius is the distance from its middle to the nearest nucleus. Counts are for one boundary.", "excess_volume_A3_per_A2": 0.27, "repeat_in_coincidence_cells": 1, "repeat's_area_A2": 45.5, "the_boundary's_plane_is": "no mirror or glide plane", "disturbed_atoms_per_nm2": 33.0, "net_bonds_missing_per_nm2": 11.0, "bonds_cut_in_separation_per_nm2": 55.0, "shortest_distances_A": {"bicrystal": {"Mo–Mo": 2.42}, "bulk": {"Mo–Mo": 2.73}}, "roomiest_hole's_radius_A": {"bicrystal": 2.22, "bulk": 1.76}}, "r²SCAN_sites": {"about": "The 12 most disturbed of the boundary's unlike sites, and then the bulk's.", "columns": ["element", "height_over_the_boundary_A", "in_each_repeat", "bonds", "shortest_bond_A", "mean_bond_A", "voronoi_volume_A3", "bader_charge_e"], "rows": [["Mo", -0.36, 1, 11, 2.42, 2.8, 15.8, -0.16], ["Mo", 0.81, 1, 13, 2.45, 2.93, 16.1, -0.04], ["Mo", -0.41, 1, 13, 2.61, 2.9, 16.0, -0.07], ["Mo", -0.85, 1, 15, 2.68, 3.1, 18.3, 0.08], ["Mo", -0.5, 1, 15, 2.72, 3.06, 18.1, 0.1], ["Mo", 0.91, 1, 13, 2.61, 2.91, 16.2, -0.04], ["Mo", 1.06, 1, 14, 2.65, 3.04, 18.1, 0.03], ["Mo", -1.6, 1, 13, 2.45, 2.93, 15.9, -0.05], ["Mo", 1.8, 1, 12, 2.42, 2.85, 15.5, -0.16], ["Mo", -2.03, 1, 13, 2.61, 2.92, 16.5, 0.01], ["Mo", -1.82, 1, 14, 2.58, 2.94, 15.8, -0.01], ["Mo", -2.52, 1, 13, 2.54, 2.89, 15.6, -0.08], ["Mo", "bulk", null, 14, 2.73, 2.91, 15.6, 0.0]]}, "r²SCAN_other_forms": [{"repeat_in_coincidence_cells": 2, "boundary_energy_J_m2": 2.262, "excess_volume_A3_per_A2": 0.27}, {"repeat_in_coincidence_cells": 2, "boundary_energy_J_m2": 2.32, "excess_volume_A3_per_A2": 0.29}], "r²SCAN_structure": {"about": "The relaxed bicrystal, in Cartesian Å. One boundary lies at z = 12.31, and the other at about 0.", "cell": [[3.859, -5.895, 0.0], [3.859, 5.895, 0.0], [0.0, 0.0, 24.611]], "atoms": ["Mo 2.11 2.04 0.81", "Mo 4.74 2.85 0.91", "Mo 3.38 -2.17 1.06", "Mo 5.86 -1.33 1.80", "Mo 0.79 -0.49 2.01", "Mo 3.38 0.32 2.27", "Mo 5.96 1.20 2.54", "Mo 4.63 -3.89 3.00", "Mo 3.41 2.85 3.38", "Mo 2.09 -2.20 3.64", "Mo 4.64 -1.35 4.02", "Mo 7.23 -0.51 4.37", "Mo 2.09 0.32 4.71", "Mo 4.67 1.17 5.03", "Mo 3.36 -3.89 5.37", "Mo 2.08 2.84 5.73", "Mo 4.66 3.70 6.09", "Mo 3.36 -1.36 6.43", "Mo 5.93 -0.52 6.75", "Mo 0.79 0.32 7.10", "Mo 3.37 1.16 7.46", "Mo 5.93 2.00 7.79", "Mo 4.63 -3.04 8.10", "Mo 3.39 3.69 8.48", "Mo 2.08 -1.36 8.89", "Mo 4.65 -0.50 9.17", "Mo 7.21 0.30 9.46", "Mo 2.10 1.13 9.78", "Mo 4.65 2.02 10.28", "Mo 3.36 -3.01 10.48", "Mo 5.99 -2.24 10.71", "Mo 4.60 4.43 11.46", "Mo 3.25 -0.47 11.80", "Mo 5.84 0.36 11.90", "Mo 0.78 1.19 11.94", "Mo 5.60 -2.04 13.11", "Mo 2.98 -2.85 13.22", "Mo 4.34 2.17 13.37", "Mo 1.86 1.33 14.10", "Mo 6.93 0.49 14.31", "Mo 4.34 -0.32 14.57", "Mo 1.76 -1.20 14.84", "Mo 3.09 3.89 15.31", "Mo 4.30 -2.85 15.69", "Mo 5.63 2.20 15.95", "Mo 3.08 1.35 16.32", "Mo 0.48 0.51 16.67", "Mo 5.62 -0.32 17.01", "Mo 3.05 -1.17 17.34", "Mo 4.36 3.89 17.68", "Mo 5.63 -2.84 18.04", "Mo 3.06 -3.70 18.40", "Mo 4.36 1.36 18.73", "Mo 1.78 0.52 19.06", "Mo 6.93 -0.32 19.41", "Mo 4.35 -1.16 19.76", "Mo 1.78 -2.00 20.09", "Mo 3.09 3.04 20.40", "Mo 4.33 -3.69 20.78", "Mo 5.64 1.36 21.19", "Mo 3.06 0.50 21.48", "Mo 0.51 -0.30 21.77", "Mo 5.61 -1.13 22.09", "Mo 3.07 -2.02 22.58", "Mo 4.36 3.01 22.79", "Mo 1.72 2.24 23.01", "Mo 3.12 -4.43 23.76", "Mo 4.47 0.47 24.11", "Mo 1.87 -0.36 24.20", "Mo 6.94 -1.19 24.25"]}, "run_times": ["search for the boundary's low forms, on the learned potential NEP89 (in LAMMPS) and the learned potential PET-MAD, 2 runs: 285 to 308 s each on 16 vCPUs (AMD EPYC).", "r²SCAN relaxation of the bulk, in our DFT code (1 atoms): 12 s on 16 vCPUs (AMD EPYC).", "r²SCAN relaxation of one form of the boundary, with single points of it and of the perfect crystal, in our DFT code, 2 runs (70 to 72 atoms): 333 to 463 s each on 16 vCPUs (AMD EPYC).", "r²SCAN relaxation of one form of the boundary, with single points of it and of the perfect crystal, in our DFT code, 3 runs (148 to 150 atoms): 489 to 765 s each on 32 vCPUs (AMD EPYC).", "r²SCAN single points of the bicrystal and the perfect crystal, in our DFT code (70 atoms): 1,180 s on 16 vCPUs (AMD EPYC).", "search for the weakest cut, on the learned potential PET-MAD (70 atoms): 60 s on 16 vCPUs (AMD EPYC).", "r²SCAN relaxation and single point of the cleaved cell, in our DFT code (70 atoms): 2,061 s on 16 vCPUs (AMD EPYC).", "PBEsol relaxation of the bulk, in our DFT code (1 atoms): 13 s on 16 vCPUs (AMD EPYC).", "PBEsol single points of the bicrystal and the perfect crystal, in our DFT code (70 atoms): 698 s on 16 vCPUs (AMD EPYC).", "PBEsol single point of the cleaved cell, in our DFT code (70 atoms): 351 s on 16 vCPUs (AMD EPYC).", "RPBE relaxation of the bulk, in our DFT code (1 atoms): 13 s on 16 vCPUs (AMD EPYC).", "RPBE single points of the bicrystal and the perfect crystal, in our DFT code (70 atoms): 691 s on 16 vCPUs (AMD EPYC).", "RPBE single point of the cleaved cell, in our DFT code (70 atoms): 461 s on 16 vCPUs (AMD EPYC).", "r²SCAN single points of the bicrystal and the perfect crystal, in our DFT code, 2 runs (148 to 150 atoms): 1,778 to 2,183 s each on 32 vCPUs (AMD EPYC)."]}